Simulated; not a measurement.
{"formula": "SrMg2SnGe", "space_group": "I4mm", "property": "electric field gradients and quadrupole couplings", "method": {"name": "r²SCAN", "program": "dft", "known_error": "In our tests on 74 crystals, 83 quadrupole couplings of various elements lay typically 10% from the measured ones, and within 25% four times in five, though small ones can be far off."}, "notes": ["The gradients are for atoms at rest. Vzz is the tensor's principal value of largest size. A coupling is the size of eQVzz/h, for the isotope's tabulated quadrupole moment Q (Stone, IAEA, INDC(NDS)-0833, 2021).", "Spin–orbit coupling is left out, which can move the gradients at and beside Sn. In our tests it moved some heavy elements' by next to nothing, and Bi's in Bi₂Se₃ by over half."], "caution": "Some of these results are doubtful; see the notes after them.", "values": {"sites": {"Sr": {"Vzz_1e21_V_per_m2": 1.68, "asymmetry": 0.0, "isotope": "87Sr", "quadrupole_coupling_size_MHz": 12.4, "highest_NQR_line_MHz": 2.06}, "Mg": {"Vzz_1e21_V_per_m2": 0.24, "asymmetry": 0.69, "Vzz_axis": "at right angles to c", "isotope": "25Mg", "quadrupole_coupling_size_MHz": 1.14, "highest_NQR_line_MHz": 0.317}, "Sn": {"Vzz_1e21_V_per_m2": 17.2, "asymmetry": 0.0}, "Ge": {"Vzz_1e21_V_per_m2": 10.3, "asymmetry": 0.0, "isotope": "73Ge", "quadrupole_coupling_size_MHz": 48.7, "highest_NQR_line_MHz": 8.12}}}, "structure": {"cell": {"a": 4.65, "c": 11.895}, "sites": [["Sr", "2a", 0, 0, 0], ["Mg", "4b", 0, 0.5, 0.2437], ["Sn", "2a", 0, 0, 0.3884], ["Ge", "2a", 0, 0, 0.6188]], "relaxed_in": "r²SCAN", "starting_structure": "a calculated one from the Open Quantum Materials Database"}, "ground_state": {"method": "r²SCAN", "program": "dft", "energy_above_hull_meV_per_atom": 23, "magnetic_order": "none"}, "notes_on_the_results": {"notes": ["At Sr, Sn and Ge, a coarser mesh of k-points may change the gradient by up to a quarter, or by 0.04 × 10²¹ V/m² where it is small."]}, "run_times": {"this_property": ["r²SCAN single point with electric field gradients, 2 runs (5 atoms): 23 s (1,600 k-points) and 36 s (3,087 k-points) on 4 vCPUs (AMD EPYC)."]}}